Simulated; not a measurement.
{"formula": "PdAu3Ga2", "space_group": "C2/m", "property": "Bader charges", "method": {"name": "r²SCAN, with Bader's analysis of the density", "program": "our DFT code", "known_error": "In our tests on over 100 crystals, our DFT code's and VASP's mean charges of an element differed by 0.01 e in the median, and by about 0.3 e at most, in perchlorates, where our DFT code's match a calculation with all the electrons."}, "notes": ["Sites are numbered by element in the order of the structure's list, and are given only where an element's atoms differ by 0.05 e or more.", "A Bader charge is not an oxidation state: in a salt it's usually smaller, and in an alloy it also counts how the atoms share the space.", "Our own script averages the atoms' charges, and gives any maximum of the density on a bond between two like atoms of a non-metal or metalloid to those atoms.", "Electrons between the atoms, as in an electride, count as an atom's unless the density has a maximum there.", "The values leave out spin–orbit coupling."], "values": {"mean_charges_e": {"Pd": -0.46, "Au": -0.25, "Ga": 0.61}, "charges_of_unlike_sites_e": {"Au1": -0.31, "Au2": -0.21, "Au3": -0.24}, "mean_basin_volumes_Å3": {"Pd": 17.6, "Au": 18.9, "Ga": 12.8}}, "structure": {"cell": {"a": 13.307, "b": 3.758, "c": 9.36, "beta": 121.23}, "sites": [["Pd", "4i", 0.1316, 0, 0.067], ["Au", "4i", 0.0253, 0, 0.3421], ["Au", "4i", 0.2934, 0, 0.6351], ["Au", "4i", 0.3728, 0, 0.3787], ["Ga", "4i", 0.2131, 0, 0.8643], ["Ga", "4i", 0.4906, 0, 0.1319]], "relaxed_in": "r²SCAN", "starting_structure": "a calculated one from the Alexandria database"}, "ground_state": {"method": "r²SCAN", "program": "our DFT code", "energy_above_hull_meV_per_atom": 72, "magnetic_order": "none"}, "run_times": {"this_property": ["Our DFT code, r²SCAN single point with Bader charges (12 atoms, 432 k-points): 22 s on 16 vCPUs (Intel Xeon)."]}}